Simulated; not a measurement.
{"title": "GeCl₄(g) → GeCl₃* + Cl*, at the two atoms of one dimer (bare Ge and bare Sn) on otherwise H-covered Ge(001)-2×1", "sort": "dissociative adsorption", "process": "epitaxy on Ge from the vapour, or its doping, pretreatment or contamination", "equation": "GeCl₄(g) → GeCl₃* + Cl*", "surface": "H-covered Ge(001)-2×1: rows of dimers, eight to a cell. Each dangling bond bears H, except at the reacting site. The site is the two atoms of one dimer (Ge and Sn), which are bare. What it costs to uncover a site isn't counted. In the equation, * marks a group on the surface.", "molecules": ["germanium tetrachloride"], "series": [{"series": "dissociative adsorption, as the site's atoms change (reaction: GeCl₄(g) → GeCl₃* + Cl*; crystal: Ge; face: (001)-2×1; cover of the other sites: H; site: the two atoms of one dimer)", "what_changes": "the site's atoms", "here": "at the two atoms of one dimer (bare Ge and bare Sn)"}, {"series": "dissociative adsorption, as the reaction changes (crystal: Ge; face: (001)-2×1; cover of the other sites: H; at the two atoms of one dimer (bare Ge and bare Sn))", "what_changes": "the reaction", "here": "GeCl₄(g) → GeCl₃* + Cl*"}, {"series": "dissociative adsorption, as the site changes (reaction: GeCl₄(g) → GeCl₃* + Cl*; crystal: Ge; face: (001)-2×1; cover of the other sites: H; site's atoms: Ge and Sn)", "what_changes": "the site", "here": "at the two atoms of one dimer (bare Ge and bare Sn)"}], "method": {"slab": "The slab has 7 atomic layers, and was built at the bulk's r²SCAN+rVV10 lattice constants. Its lowest two layers are held, as is the underside's ending of H. The top's reconstruction and cover were chosen, and weren't tested against others. For this record DFT relaxed all but the 64 held atoms of the slab's 158 (SnGe₁₁₁H₄₆), in a periodic cell of 16.00 by 16.00 Å at 90° (2.56 nm²) that is 27.5 Å high.", "dft": "Plane-wave PAW DFT in our DFT code, with a cutoff of 510 eV (around which the plane waves fade out), the single k-point (0.25, 0.25), Gaussian smearing of 0.02 eV and a dipole correction. Each gas is one molecule in a box, at the same cutoff. Structures were converged on r²SCAN+rVV10's own forces, to 0.03 eV/Å unless a doubt says otherwise, by our optimiser, in which a learned potential only chooses the next point. Each energy is then a single point with a search for lower electronic states, magnetic ones included. The values in HSE06-D3(BJ), rev-vdW-DF2 and RPBE are such single points on r²SCAN+rVV10's structures, and not those methods' own minima or saddles. RPBE has no dispersion term, so can put a state that dispersion binds, as it does a large adsorbed molecule, far too high.", "search": "Paths were searched with the potential PET-MAD (PET-MAD-S 1.6, learned from r²SCAN without spin), with D3(BJ) added. From 2 choices of reacting atoms it relaxed 120 poses with the bonds half made, tried to climb from 17 of them to saddles, and drove the bonds from 10 other starts, and found 6 paths, repeats included. The choices were of these sorts: GeCl₃ goes to the Ge atom and Cl to the Sn atom; GeCl₃ goes to the Sn atom and Cl to the Ge atom. 2 of the lowest paths were then tried in DFT. The record gives one that runs downhill from the gas if there is one, and otherwise the lowest, preferring those without side reactions. Each saddle has a negative curvature in DFT, and was followed down on both sides. A lower path, or another reaction altogether, may exist. Any barrier between the gas and the path's start wasn't searched for in DFT.", "clusters": "A value “on a cluster” is the slab's in HSE06-D3(BJ), plus the named method's less HSE06-D3(BJ)'s on H12Cl4Ge9Sn, which is cut from each structure around the reacting atoms, with H on its 12 cut bonds. A gas is its own cluster. Those runs are our DFT code's, all-electron and scalar-relativistic, with the functionals in x2c-TZVPPall with added diffuse functions, and with no counterpoise correction. Whatever the cluster leaves out, such as most of a molecule's binding by dispersion, stays the hybrid's.", "zero_point_terms": "They are harmonic, from the vibrations of 11 atoms at and around the reacting bonds, with all the others held. Each is for r²SCAN+rVV10's own states, and needn't suit a method whose value is between others.", "warnings": "The optimiser's points go through the program's interface for dynamics, which can warn of a trajectory's energy whenever the search jumps to an unrelated structure. A real change of electronic state at a given structure shows against its single point, and is then listed as a doubt."}, "known_errors": ["This sort of step missed our check against measurements. Against 3 measured activation energies of hydrides' and HCl's sticking on Si(001) and Ge(001), with zero-point terms added and the lowest of our mechanisms for each, r²SCAN+rVV10 was off by 0.33 eV on average (98% of their mean size), and too low in each. On the same structures the error was 0.26 eV (77%) in HSE06-D3(BJ), 0.21 eV (62%) in rev-vdW-DF2, 0.19 eV (57%) in RPBE. An apparent activation energy of sticking is only a rough measure of the saddle's energy from the gas.", "In 94 random steps of this kind, a second search with two to four times the tries found a path more than 0.1 eV lower, or one with no barrier, in 6, where barriers averaged 1.0 eV. Six slower ones hadn't ended, and neither search can find a mechanism that wasn't among its routes.", "On our structures, mostly of non-metals, VASP's single points repeated 133 of r²SCAN+rVV10's barriers to 0.008 eV on average (1% of their mean size), and 159 reaction energies to 0.012 eV (1%). A finer k-mesh moved such values by under 0.01 eV on average (under 1%), and by 0.17 eV at most.", "Energies are electronic ones, extrapolated to no smearing, with no zero-point, thermal or entropy terms and no spin–orbit coupling. They hold for this slab and coverage, and the slab's size wasn't varied for this case."], "reacting_bonds": {"site_and_mechanism": "GeCl₃ goes to the Ge atom and Cl to the Sn atom", "bonds_to_form": ["Ge159–Ge11", "Cl160–Sn12"], "bonds_to_break": ["Ge159–Cl160"]}, "outcome": "One saddle was found on the path. After that the atoms had to be dragged into the product's bonding, and fell out of it when they were let go, so the path's end is no minimum.", "values": [{"quantity": "barrier, for a part of the step", "definition": "The energy of the saddle less that of the path's start.", "eV": null, "withheld_because": ["A second Cl atom passes to the surface at this path's saddle too, so it isn't this step's."]}, {"quantity": "saddle's energy from the gas, for a part of the step", "definition": "The energy of the saddle less that of the reactants apart. It's negative where the saddle lies below the gas's level.", "eV": null, "withheld_because": ["A second Cl atom passes to the surface at this path's saddle too, so it isn't this step's."]}, {"quantity": "adsorption energy", "definition": "The energy of the path's start less that of the reactants apart. It's negative where the gas binds, before it reacts. Only places near the reacting sites were searched.", "eV": {"r²SCAN+rVV10": -0.47, "HSE06-D3(BJ)": -0.65, "rev-vdW-DF2": -0.43, "RPBE": 0.31, "ωB97M-V on a cluster": -0.62}, "agreement": "The slab's 3 methods with dispersion agree on the sign, and span 0.22 eV, or 47% of r²SCAN+rVV10's value. RPBE, without dispersion, has the opposite sign to r²SCAN+rVV10.", "zero_point_term_to_add_eV": {"r²SCAN+rVV10": 0.01}}, {"quantity": "reaction energy to the lowest product found", "definition": "The same equation's energy, to the lowest product of a separate search over sites and conformers, which a learned potential proposed and DFT relaxed. No path to that product was calculated. This case's series take this value. Its route or site, before it relaxed: GeCl₃ goes to the Ge atom and Cl to the Sn atom. In it Ge11 is bonded to Ge159, Ge27, Ge23 and Sn12; Sn12 is bonded to Cl160, Ge24, Ge28 and Ge11; Ge159 is bonded to Cl162, Cl161, Cl163 and Ge11; Cl160 is bonded to Sn12.", "eV": {"r²SCAN+rVV10": -2.39, "HSE06-D3(BJ)": -2.6, "rev-vdW-DF2": -2.04, "RPBE": -1.19}, "agreement": "The slab's 3 methods with dispersion agree on the sign, and span 0.56 eV, or 23% of r²SCAN+rVV10's value. RPBE, without dispersion, has the same sign as r²SCAN+rVV10."}], "notes": ["Where two minima follow each other on the path, the saddle between them wasn't located. They can differ in conformation or in bonding.", "No rate is given, since the barrier or the vibrations that were calculated don't support one."], "states": {"about": "All of these are r²SCAN+rVV10's, unless a key names another method. An atom's number is its place in the cell, and a bonded neighbour is any atom within about 1.3 times the sum of the covalent radii, which at a saddle can be a mere contact. Energies count from the surface before the step, with any arriving gas far away. An imaginary wavenumber is from DFT's curvature along a direction that the optimiser's model gave, so its size is a lower limit. Bader's charges are left out where their basins were doubtful, and on a slab with covalent bonds between like atoms, where their signs can mislead. Löwdin's are on another scale, and are too positive by the electrons that their orbitals miss, as their mean shows. A slab's gap and edges are those of the whole thin slab at its k-points, surface states and underside included, so they aren't the material's own. Those points omit Γ, so they can overstate even the slab's gap, and serve only to compare states. Where a molecule has no bound empty level, its LUMO is a state of its box. The dipole is the whole cell's, and is positive where its positive end is on top.", "in_order": [{"state": "the surface before the step", "is": "a minimum", "bonded_neighbours_Å": {"Ge11": "Ge23 2.43, Ge27 2.43, Sn12 2.73", "Sn12": "Ge28 2.71, Ge24 2.71, Ge11 2.73"}, "loewdin_charges_e": {"Ge11": 0.16, "Sn12": 0.08, "mean of all atoms": 0.03}, "gap_eV": {"r²SCAN+rVV10": 1.05, "HSE06-D3(BJ)": 1.43}, "band_edges_from_the_vacuum_eV": {"r²SCAN+rVV10": {"highest_filled": -5.06, "lowest_empty": -4.02}, "HSE06-D3(BJ)": {"highest_filled": -5.22, "lowest_empty": -3.79}}, "dipole_e_Å": 0.17}, {"state": "the arriving gas", "is": "a molecule of GeCl₄", "lengths_Å": {"Ge159–Cl160": 2.11}, "bonded_neighbours_Å": {"Ge159": "Cl160 2.11, Cl161 2.11, Cl162 2.11, Cl163 2.11", "Cl160": "Ge159 2.11"}, "loewdin_charges_e": {"Ge159": 1.06, "Cl160": -0.19, "mean of all atoms": 0.06}, "homo_lumo_gap_eV": {"r²SCAN+rVV10": 5.29, "HSE06-D3(BJ)": 6.33}}, {"state": "the path's start", "is": "a minimum", "energy_eV": -0.47, "lengths_Å": {"Ge159–Ge11": 4.14, "Cl160–Sn12": 4.12, "Ge159–Cl160": 2.11}, "bonded_neighbours_Å": {"Ge11": "Ge23 2.44, Ge27 2.44, Sn12 2.75", "Sn12": "Ge24 2.71, Ge28 2.71, Ge11 2.75", "Ge159": "Cl161 2.11, Cl162 2.11, Cl160 2.11, Cl163 2.14", "Cl160": "Ge159 2.11"}, "loewdin_charges_e": {"Ge11": 0.15, "Sn12": 0.07, "Ge159": 1.04, "Cl160": -0.17, "mean of all atoms": 0.03}, "gap_eV": {"r²SCAN+rVV10": 1.23, "HSE06-D3(BJ)": 1.61}, "dipole_e_Å": 0.35}, {"state": "the saddle", "is": "a saddle", "energy_eV": -0.08, "lengths_Å": {"Ge159–Ge11": 4.04, "Cl160–Sn12": 2.92, "Ge159–Cl160": 2.26}, "angles_deg": {"Cl160–Ge159–Ge11": 60, "Ge159–Cl160–Sn12": 135}, "imaginary_wavenumber_per_cm": 126, "bonded_neighbours_Å": {"Ge11": "Ge23 2.44, Ge27 2.44, Cl163 2.51, Sn12 2.77", "Sn12": "Ge28 2.67, Ge24 2.69, Ge11 2.77, Cl160 2.92", "Ge159": "Cl161 2.17, Cl162 2.18, Cl160 2.26, Cl163 2.32", "Cl160": "Ge159 2.26, Sn12 2.92"}, "loewdin_charges_e": {"Ge11": 0.17, "Sn12": 0.17, "Ge159": 0.83, "Cl160": -0.18, "mean of all atoms": 0.03}, "gap_eV": {"r²SCAN+rVV10": 0.89, "HSE06-D3(BJ)": 1.16}, "dipole_e_Å": -0.08, "other_bonds_since_the_reactants": "Ge11–Cl163 formed"}, {"state": "intermediate 1", "is": "a minimum", "energy_eV": -1.7, "lengths_Å": {"Ge159–Ge11": 3.97, "Cl160–Sn12": 2.36, "Ge159–Cl160": 4.96}, "bonded_neighbours_Å": {"Ge11": "Cl163 2.27, Ge23 2.44, Ge27 2.46, Sn12 2.68", "Sn12": "Cl160 2.36, Ge28 2.60, Ge24 2.61, Ge11 2.68", "Ge159": "Cl161 2.21, Cl162 2.26, Cl163 2.60", "Cl160": "Sn12 2.36"}, "loewdin_charges_e": {"Ge11": 0.19, "Sn12": 0.55, "Ge159": 0.52, "Cl160": -0.33, "mean of all atoms": 0.03}, "gap_eV": {"r²SCAN+rVV10": 1.77, "HSE06-D3(BJ)": 2.16}, "dipole_e_Å": -0.55, "other_bonds_since_the_reactants": "Ge11–Cl163 formed"}, {"state": "the path's end", "is": "no minimum, but the point to which the atoms were dragged", "energy_eV": -1.48, "lengths_Å": {"Ge159–Ge11": 2.95, "Cl160–Sn12": 2.36, "Ge159–Cl160": 4.18}, "other_bonds_since_the_reactants": "Ge11–Cl163 formed"}]}, "structures": {"about": "Positions in Å of the reacting groups and the atoms that hold them, with the vacuum along +z. The slab is periodic in its plane, so two bonded atoms may be printed a cell apart. The minima and saddles are r²SCAN+rVV10's.", "the path's start": "Ge11 8.99 7.99 15.07; Sn12 11.57 7.98 16.01; Ge23 8.10 5.97 14.03; Ge24 11.91 6.06 14.14; Ge27 8.07 10.04 14.11; Ge28 11.91 9.93 14.16; Ge159 7.13 8.99 18.62; Cl160 9.08 9.79 18.75; Cl161 6.40 8.51 20.55; Cl162 5.82 10.35 17.66; Cl163 7.21 7.20 17.45", "the saddle": "Ge11 8.78 8.00 15.18; Sn12 11.47 8.02 15.84; Ge23 8.08 5.95 14.05; Ge24 11.93 5.99 14.13; Ge27 8.08 10.04 14.04; Ge28 11.91 10.00 14.11; Ge159 8.01 8.88 19.04; Cl160 10.15 8.81 18.32; Cl161 7.36 7.44 20.53; Cl162 6.85 10.71 19.24; Cl163 7.16 7.96 17.09"}, "run_times": ["relaxations with the learned potential PET-MAD and D3(BJ) (158 atoms): 48 s on 8 vCPUs (AMD EPYC).", "r²SCAN+rVV10 relaxation in our DFT code, with the learned potential PET-MAD choosing the steps, 9 runs (158 to 163 atoms): 99 to 525 s each on 16 vCPUs (AMD EPYC, Intel Xeon).", "r²SCAN+rVV10 single point in our DFT code, with a search for lower electronic states, 13 runs (158 to 163 atoms): 179 to 1,773 s each on 16 vCPUs (AMD EPYC, Intel Xeon, Intel Xeon 6975P-C).", "search for the step's paths with the learned potential PET-MAD and D3(BJ) (163 atoms): 6,038 s on 16 vCPUs (AMD EPYC).", "r²SCAN+rVV10 relaxation of a molecule in our DFT code, with the learned potential PET-MAD choosing the steps (5 atoms): 18 s on 8 vCPUs (AMD EPYC).", "r²SCAN+rVV10 single point of a molecule in our DFT code, with a search for lower electronic states (5 atoms): 20 s on 8 vCPUs (AMD EPYC).", "r²SCAN+rVV10 search for saddles and their ends in our DFT code, with the learned potential PET-MAD choosing the steps (163 atoms): 36,856 s on 16 vCPUs (Intel Xeon).", "rev-vdW-DF2 single point of a molecule in our DFT code, with a search for lower electronic states (5 atoms): 14 s on 8 vCPUs (AMD EPYC).", "RPBE single point of a molecule in our DFT code, with a search for lower electronic states (5 atoms): 8 s on 8 vCPUs (AMD EPYC).", "HSE06-D3(BJ) single point of a molecule in our DFT code, with a search for lower electronic states (5 atoms): 18 s on 8 vCPUs (AMD EPYC).", "rev-vdW-DF2 single point in our DFT code, with a search for lower electronic states, 2 runs (158 to 163 atoms): 453 to 657 s each on 16 vCPUs (AMD EPYC 9755, Intel Xeon).", "RPBE single point in our DFT code, with a search for lower electronic states, 2 runs (158 to 163 atoms): 321 to 340 s each on 16 vCPUs (Intel Xeon, Intel Xeon Platinum 8488C).", "HSE06-D3(BJ) single point in our DFT code, with a search for lower electronic states, 2 runs (158 to 163 atoms): 40 to 41 s each on one H100.", "rev-vdW-DF2 single points on 3 structures in our DFT code, with a search for lower electronic states (163 atoms): 840 s on 16 vCPUs (Intel Xeon).", "RPBE single points on 3 structures in our DFT code, with a search for lower electronic states (163 atoms): 1,192 s on 16 vCPUs (Intel Xeon).", "HSE06-D3(BJ) single points on 3 structures in our DFT code, with a search for lower electronic states (163 atoms): 125 s on one H100.", "r²SCAN+rVV10 force constants by finite differences in our DFT code (5 atoms): 67 s on 8 vCPUs (AMD EPYC).", "r²SCAN+rVV10 force constants by finite differences in our DFT code, 4 runs (158 to 163 atoms): 1,089 to 3,721 s each on 16 vCPUs (AMD EPYC, Intel Xeon, Intel Xeon 6975P-C).", "search for the lowest product with the learned potential PET-MAD and D3(BJ) (163 atoms): 464 s on 16 vCPUs (AMD EPYC).", "ωB97M-V single point in our DFT code, with a search for lower electronic states (163 atoms): 130 s on one H100.", "single points of a molecule or a capped cluster in HSE06-D3(BJ), ωB97M-V, r²SCAN+rVV10, in a triple-zeta basis, in our DFT code, 2 runs (5 to 21 atoms): 5 to 44 s each on 8 vCPUs (AMD EPYC, AMD EPYC 9755).", "single points of a molecule or a capped cluster in HSE06-D3(BJ), ωB97M-V, r²SCAN+rVV10, in a triple-zeta basis, in our DFT code, 3 runs (26 atoms): 44 to 54 s each on 16 vCPUs (Intel Xeon)."]}